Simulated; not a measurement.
{"formula": "Hf2ZrZn", "space_group": "P2/m", "property": "relaxed structure and formation energy", "method": {"name": "r²SCAN", "program": "dft", "known_error": "On alloys and other crystals with few anions or none in our tests, it missed measured formation enthalpies by 0.05 eV per atom and volumes by 1.5% on average. Its competing phases and elements may have used any of our builds. Put on one zero, their energies agreed within 0.13 meV per atom in nine of ten, but about one magnetic run in fifty ended in another state."}, "notes": ["A learned potential took the relaxation's first steps, and DFT finished it. No distortion of lower symmetry was looked for, except any that an order of spins or orbitals brings, so the crystal may be unstable against one.", "The values with spin–orbit coupling rest on a further run, with no atom moved. All the others leave it out.", "The hull is built from a list of measured and predicted phases of these elements, in the same method. Most of those were relaxed by a learned potential and then loosely by DFT, which in a few left the potential's cell as it was.", "In our tests the cohesive energies of 22 transition metals missed by 0.4 eV per atom on average, and a compound carries its elements' errors in proportion.", "The states at the Fermi level are averaged over about 0.1 eV.", "A label such as Hf1 counts that element's sites, in the structure's order.", "The formation energy is relative to hcp Hf, ω-Zr (lower in r²SCAN than its usual form) and hcp Zn.", "Our list of phases has no other structure of this formula, so none was compared."], "values": {"formation_energy_eV_per_atom": -0.129, "energy_above_hull_meV_per_atom": 34, "cohesive_energy_eV_per_atom": 5.1, "band_gap_eV": 0.0, "states_at_fermi_level_per_eV_per_atom": 0.57, "unenhanced_sommerfeld_coefficient_mJ_per_K2_per_mol_of_atoms": 1.33, "density_g_per_cm3": 10.43, "volume_Å3_per_atom": 20.44, "magnetic_order": "none", "formation_energy_with_spin_orbit_eV_per_atom": -0.131, "band_gap_with_spin_orbit_eV": 0.0, "states_at_fermi_level_with_spin_orbit_per_eV_per_atom": 0.58, "dimensions_of_bonding": 3, "is_polar": false, "nearest_neighbours_Å": {"Zr–Zn": 2.85, "Hf–Zn": 2.88, "Hf–Hf": 3.08}, "neighbours": {"Hf1": "2 Zn at 2.88 Å, 8 Hf (4 at 3.08 and 4 at 3.18 Å) and 2 Zr at 3.15 and 3.20 Å [anticuboctahedron]", "Hf2": "10 Hf (4 at 3.08, 2 at 3.12 and 4 at 3.18 Å) and 2 Zr at 3.26 Å [anticuboctahedron]", "Zr": "6 Zn (2 at 2.85, 2 at 2.95 and 2 at 3.02 Å), 4 Hf (1 at 3.15, 1 at 3.20 and 2 at 3.26 Å) and 3 Zr (2 at 3.18 and 1 at 3.54 Å)", "Zn": "6 Zr (2 at 2.85, 2 at 2.95 and 2 at 3.02 Å), 3 Zn (1 at 2.85 and 2 at 3.18 Å) and 2 Hf at 2.88 Å"}, "lowest_mixture_of_other_formulas": [{"formula": "Hf2Zn", "space_group": "I4/mmm", "share_of_atoms": 0.6, "formation_energy_eV_per_atom": -0.202, "structure_is_from": "the Materials Project"}, {"formula": "HfZr2", "space_group": "P6/mmm", "share_of_atoms": 0.3, "formation_energy_eV_per_atom": -0.03, "structure_is_from": "OQMD"}, {"formula": "ZrZn", "space_group": "Pm-3m", "share_of_atoms": 0.1, "formation_energy_eV_per_atom": -0.322, "structure_is_from": "the Materials Project"}], "energy_above_that_mixture_meV_per_atom": 34}, "structure": {"cell": {"a": 4.976, "b": 3.177, "c": 10.344, "beta": 91.27}, "sites": [["Hf", "2m", 0.2426, 0, 0.3247], ["Hf", "2n", 0.2541, 0.5, 0.5907], ["Zr", "2m", 0.2725, 0, 0.8659], ["Zn", "2n", 0.2175, 0.5, 0.092]], "relaxed_in": "r²SCAN", "before_relaxation": {"source": "a calculated one from the Alexandria database", "space_group": "P2/m", "cell": {"a": 4.996, "b": 3.177, "c": 10.42, "beta": 91.2}, "sites": [["Hf", "2m", 0.2429, 0, 0.325], ["Hf", "2n", 0.254, 0.5, 0.5902], ["Zr", "2m", 0.2684, 0, 0.862], ["Zn", "2n", 0.2242, 0.5, 0.0904]]}}, "notes_on_the_results": {"notes": ["No lower state came from starting with parallel or opposed spins."]}, "run_times": {"relaxation_and_ground_state": ["The learned potential PET-MAD, first guess at the structure, which DFT may not use (8 atoms): 11 s on 4 vCPUs (AMD EPYC).", "r²SCAN single point, 7 runs (8 atoms): from 15 s (192 k-points, light settings) to 45 s (192 k-points, spin-polarised, light settings) on 4 vCPUs (Intel Xeon), summing to 3.5 min.", "r²SCAN single point, 5 runs: from 10 s (8 atoms, 540 k-points) to 32 s (16 atoms, 96 k-points, spin-polarised, light settings) on 16 vCPUs, summing to 2.0 min.", "r²SCAN relaxation (8 atoms, 240 k-points, 6 steps): 10 s on 16 vCPUs (AMD EPYC).", "r²SCAN single point with band energies (8 atoms, 256 k-points, bands at 373 k-points): 19 s on 16 vCPUs (Intel Xeon).", "r²SCAN single point with density of states (8 atoms, 120 k-points, 960-point k-mesh for the density of states): 9 s on 16 vCPUs (AMD EPYC).", "r²SCAN+SOC single point with density of states (8 atoms, 120 k-points, 960-point k-mesh for the density of states): 35 s on 16 vCPUs (AMD EPYC).", "Together these used 66 vCPU-minutes."]}}